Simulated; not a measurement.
{"formula": "C14H10O8", "space_group": "C2/c", "property": "refractive index and optical absorption", "method": {"name": "r²SCAN+rVV10 by independent particles, moved to HSE06's gap, without excitons, local fields, phonons or spin–orbit coupling", "program": "dft", "known_error": "In our tests on three crystals of molecules or rare-gas atoms the refractive index was 6 to 9% too high, partly because their relaxed cells are denser than the measured ones."}, "notes": ["Local fields, which are strong in a molecule or a molecular ion, would lower the index most along its bonds, and can halve the birefringence, though they hardly changed a carbonate's.", "The onsets rest on HSE06's gap, which is too narrow in such crystals, and leave out excitons, which lower a real edge and so take back much of that error, or reverse it. In our two tests, that gap lay 0.3 and 0.4 eV above the measured edge of absorption.", "Coordinates of k are in the reciprocal axes of the conventional cell."], "caution": "Some of these results are doubtful; see the notes after them.", "structure": {"cell": {"a": 12.074, "b": 7.935, "c": 13.63, "beta": 108.42}, "sites": [["C", "8f", 0.0095, 0.2412, 0.3059], ["C", "8f", 0.0472, 0.2134, 0.5311], ["C", "8f", 0.0591, 0.1978, 0.643], ["C", "8f", 0.0491, 0.3054, 0.0365], ["C", "8f", 0.0669, 0.3123, 0.151], ["C", "8f", 0.1081, 0.1528, 0.3738], ["C", "8f", 0.1224, 0.1409, 0.4874], ["H", "8f", 0.0266, 0.2064, 0.8465], ["H", "8f", 0.1009, 0.0792, 0.6744], ["H", "8f", 0.113, 0.2988, 0.6886], ["H", "8f", 0.2036, 0.4395, 0.1632], ["H", "8f", 0.2565, 0.0045, 0.5003], ["O", "8f", 0.1211, 0.381, 0.0055], ["O", "8f", 0.1602, 0.3925, 0.2071], ["O", "8f", 0.1811, 0.0795, 0.3432], ["O", "8f", 0.2125, 0.0524, 0.5435]], "relaxed_in": "r²SCAN+rVV10", "starting_structure": "a measured one from the Crystallography Open Database"}, "values": {"refractive_index_at_long_wavelengths": 1.88, "electronic_permittivity": 3.58, "refractive_index_at_589_nm": 2.1, "refractive_index_at_589_nm_by_polarisation": {"at 32° from c": 1.81, "along b": 1.97, "at 14° from a": 2.51}, "birefringence_at_long_wavelengths": 0.445, "birefringence_at_589_nm": 0.696, "abbe_number": null, "onset_of_direct_absorption_at_1_per_μm_eV": 2.13, "onset_above_band_gap_eV": 0.1, "onset_of_direct_absorption_at_10_per_μm_eV": 3.28, "direct_absorption_at_589_nm_per_μm": 0.85, "efficiency_of_an_ideal_solar_cell_0.5_μm_thick_by_direct_absorption_percent": 18.5}, "ground_state": {"method": "r²SCAN+rVV10", "program": "dft", "energy_above_hull_meV_per_atom": 248, "magnetic_order": "none"}, "notes_on_the_results": {"notes": ["Every transition is moved up by 0.79 eV, which makes the least direct gap 2.05 eV, as in HSE06. The band gap in HSE06 is 2.02 eV, and without phonons nothing is absorbed between the two.", "The transition across r²SCAN+rVV10's least direct gap, at a point near k = (0.44, 0.43, −0.02), is forbidden or nearly so: its Kane energy 2|p|²/m is under 0.01 eV. No transition at that point up to 3.0 eV higher has a mean Kane energy of 1 eV.", "Some polarisation reaches 1 per μm at 2.07 eV, and at 2.19 eV all of them do, a spread of 0.12 eV. The first polarisation lies nearly perpendicular to the ab plane and the last at 29° from a, 68° apart.", "Up to 9 eV, the mean ε₂, smoothed by 0.1 eV, has peaks of 1.1 at 2.8 eV, 5.3 at 3.5 eV, 2.5 at 5.2 eV and 2.9 at 6.2 eV.", "Light of 589 nm lies above the direct gap, so the index there is the real part of a complex one, which we haven't tested and which can change fast with the wavelength. The mean index rises by 0.1247 from 656 to 486 nm, for an Abbe number of 8.8, which doesn't count, since the crystal absorbs at or near those wavelengths.", "The mean indices, the absorption, its onsets and the efficiency are from n and k averaged over the three principal polarisations, whose permittivities are the eigenvalues of the complex tensor. The electronic permittivity is the mean of those eigenvalues in the static limit, and so needn't be the mean index squared. At 589 nm the three polarisations have indices of 1.81, 1.97 and 2.51, and coefficients 4πk/λ of 1.5, 0.47 and 0.59 per μm. The onsets that are given for single polarisations are for linear ones, which needn't be these. Where the polarisations differ much, a real film or powder can be far from their mean, depending on its grains' size and orientation.", "Sunlight (AM1.5G) offers 14.1 mA/cm² above the band gap of 2.02 eV, of which a film 500 nm thick on a mirror, with no reflection at its front, absorbs 11.7. With only the radiative loss of a perfect absorber with that gap, a film's efficiency would be 18.5%.", "At photon energies where a polarisation has a negative ε₁ and an ε₂ under 0.05, it reflects light and hardly absorbs it, so its k counts as zero in the absorption, the onsets and the efficiency.", "The remaining notes are on the crystal's structure and ground state.", "Its volume ends 6% smaller than in the measured structure from which it began. The calculation leaves out thermal and zero-point expansion.", "In our tests on crystals of molecules, so narrow a gap in r²SCAN+rVV10 was typically 25 to 40% narrower than HSE06's, which may itself be too narrow."]}, "run_times": {"this_property": ["HSE06 single point with band energies (64 atoms, 30 k-points, bands at 8 k-points): 61 s on 32 vCPUs (Intel Xeon).", "r²SCAN+rVV10 single point with independent-particle optics (64 atoms, 30 k-points, 266 bands, k·p interpolation between the k-points): 51 s on 16 vCPUs (Intel Xeon).", "r²SCAN+rVV10 single point with independent-particle optics (64 atoms, 30 k-points, 1 k-point for the optics, 76 empty bands): 36 s on 16 vCPUs (Intel Xeon).", "Together these used 56 vCPU-minutes."]}}